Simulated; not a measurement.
{"formula": "Co5Ga", "space_group": "C2/m", "property": "surface energy and work function", "of": {"face": "(0 1 0)", "terminations": ["2 Co, with 2 Co at 1.24 Å beneath it as cut", "CoGa, with 2 Co at 1.27 Å beneath it as cut"]}, "method": {"name": "r²SCAN on a slab", "program": "dft", "known_error": "In our r²SCAN tests on four faces of Fe and Ni, work functions were 0.25 to 1.0 eV too low, and Fe's mean surface energy matched measurement; other magnets' are untested."}, "notes": ["The slab was started in the crystal's magnetic order, and no other was tried at the face.", "The surface stress is rough: in our test on one face of a metal, it went from 0.8 to 1.9 N/m with the mesh and the thickness.", "The moments are sizes, for each element's outermost atoms, however deep those lie. Each is within a sphere whose radius is about 0.4 of its atom's shortest bond, so a change in that bond at the face changes the value by that alone.", "The cut breaks 39.0 Co–Co (2.49 to 2.57 Å) and 27.9 Co–Ga (2.52 to 2.53 Å) bonds per nm², for the two new faces together.", "The slab's two sides differ, so its energy and stress are their means, and any pair of numbers is in the order of the terminations.", "The slab is bare and stoichiometric. A learned potential (PET-OMat) chose its cut and starting positions, from which r²SCAN relaxed it, with its middle held. A reconstruction may have been missed, and no other thickness was tried.", "The remaining notes are on the crystal's structure and ground state.", "r²SCAN puts the magnetic metals Cr, Fe and Co too low in energy beside many of their compounds, so one that has been made can seem unstable, most of all where that element is among its competing phases.", "r²SCAN can give a metal moments that are too large, or that the real one lacks, and can choose the wrong order."], "structure": {"cell": {"a": 4.374, "b": 7.557, "c": 4.357, "beta": 109.63}, "sites": [["Co", "2a", 0, 0, 0], ["Co", "4g", 0, 0.3301, 0], ["Co", "4h", 0, 0.1665, 0.5], ["Ga", "2d", 0, 0.5, 0.5]], "relaxed_in": "r²SCAN", "starting_structure": "a calculated one from the Alexandria database", "slab": {"atoms": 18, "thickness_A": 11.3, "surface_cell": {"a": 4.37, "b": 4.36, "gamma": 70.4}}}, "values": {"mean_surface_energy_J_per_m2": 2.19, "work_function_eV": [4.54, 4.35], "mean_tensile_surface_stress_averaged_over_directions_N_per_m": 1.9, "outer_atoms_move_out_from_slab_middle_A": [{"Co": -0.16}, {"Co": -0.23, "Ga": 0.0}], "moment_within_spheres_of_topmost_atoms_μB": [{"Co": 2.03}, {"Co": 1.98}], "their_moment_within_spheres_in_the_crystal_μB": [{"Co": 1.83}, {"Co": 1.82}]}, "ground_state": {"method": "r²SCAN", "program": "dft", "energy_above_hull_meV_per_atom": 49, "magnetic_order": "ferromagnetic"}, "notes_on_the_results": {"notes": ["Another cut of this face gives 2.23 J/m².", "The remaining notes are on the crystal's structure and ground state.", "Another structure of this formula, one from Alexandria in space group C2/m too but with its atoms arranged differently, lies 8 meV per atom below the crystal."]}, "run_times": {"this_property": ["The learned potential PET-OMat, first guess at the structure, which DFT may not use (6 atoms): 9 s on 4 vCPUs (Intel Xeon).", "The learned potential PET-OMat, screening and relaxations of candidate slabs, 3 runs (at most 96 atoms): from 30 s (1 face) to 2.7 min (14 faces) on 16 vCPUs (AMD EPYC), summing to 3.9 min.", "r²SCAN relaxation in a fixed cell, 5 runs (spin-polarised, cell with vacuum): from 1.7 min (18 atoms, 81 k-points, 4 steps) to 4.5 min (36 atoms, 45 k-points, 5 steps) on 16 vCPUs (Intel Xeon), summing to 15 min.", "r²SCAN single point, 10 runs (spin-polarised): from 37 s (6 atoms, 2,704 k-points) to 5.2 min (18 atoms, 169 k-points, cell with vacuum) on 16 vCPUs, summing to 27 min.", "Together these used 12 vCPU-hours.", "These runs were for 5 cuts of its faces together."]}}